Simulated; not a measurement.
{"formula": "ScFeRh4Ga2", "space_group": "P4/mmm", "property": "plasma frequency and Fermi velocity", "method": {"name": "r²SCAN", "program": "The DFT code and BoltzTraP2 26.3.1", "known_error": "In our tests on 28 metals, its plasma frequencies missed the measured ones by 13% in the median and were mostly too high, most of all in the magnets Fe and FeSn, at 1.7 and 2.6 times the measured."}, "notes": ["BoltzTraP2 interpolated the bands from 105 irreducible k-points. The sums over the Fermi surface are at 300 K, without spin–orbit coupling. The plasma frequency is Drude's, unscreened. All electrons are taken to have one mean free path λ, which isn't calculated. Correlations that make electrons heavier are left out.", "These are the figures of the magnetic order that is given, and can change much with that order.", "The remaining notes are on the crystal's structure and ground state.", "r²SCAN can give a metal moments that are too large, or that the real one lacks, and can choose the wrong order."], "values": {"plasma_frequency_eV": 1.81, "rms_fermi_velocity_1e5_m_per_s": 2.97, "resistivity_times_mean_free_path_1e-16_ohm_m2": 49.0, "lowest_plasma_frequency_eV": 1.58, "highest_plasma_frequency_eV": 1.92, "resistivity_times_mean_free_path_along_best_axis_1e-16_ohm_m2": 42.5, "resistivity_times_mean_free_path_along_worst_axis_1e-16_ohm_m2": 70.5}, "structure": {"cell": {"a": 4.291, "c": 6.113}, "sites": [["Sc", "1a", 0, 0, 0], ["Fe", "1d", 0.5, 0.5, 0.5], ["Rh", "4i", 0, 0.5, 0.2614], ["Ga", "1b", 0, 0, 0.5], ["Ga", "1c", 0.5, 0.5, 0]], "relaxed_in": "r²SCAN", "starting_structure": "a calculated one from the Open Quantum Materials Database"}, "ground_state": {"method": "r²SCAN", "program": "dft", "energy_above_hull_meV_per_atom": 0, "magnetic_order": "antiferromagnetic"}, "notes_on_the_results": {"notes": ["The plasma frequency is 1.92 eV in the ab plane and 1.58 along c, with a root mean square of 1.81. On their own k-mesh, these sums have 0.20 states per eV and atom at the Fermi level.", "The resistivity times λ is 42.5 × 10⁻¹⁶ Ω m² in the ab plane and 70.5 along c, with a harmonic mean of 49.0."]}, "run_times": {"this_property": ["r²SCAN single point with band energies, 3 runs (16 atoms, 384 k-points, spin-polarised): from 24 s (bands at 45 k-points) to 78 s (bands at 320 k-points) on 16 vCPUs (AMD EPYC), summing to 2.2 min.", "BoltzTraP2, band interpolation and Boltzmann transport, 2 runs (16 atoms, 22 bands): 6 s (45 irreducible k-points) and 8 s (105 irreducible k-points) on 4 vCPUs (AMD EPYC).", "Together these used 37 vCPU-minutes."]}}